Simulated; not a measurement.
{"material": "ZrO2 with Ba on 3.12% of the cation sites and compensating vacancies on 1.56% of the O sites, as a (001) film at 0% biaxial strain", "series": ["Fluorite oxides with 1 Ba on cation sites and 1 anion vacancy, in a cell of 32 formula units, as a (001) film at 0% strain: the host changes", "ZrO2 with 1 X on cation sites and 1 anion vacancy, in a cell of 32 formula units, as a (001) film at 0% strain: the element X changes", "ZrO2 with n Ba on cation sites and n anion vacancies, in a cell of 32 formula units, as a (001) film at 0% strain: the number n changes", "ZrO2 with 1 Ba on cation sites and 1 anion vacancy, in a cell of 32 formula units, as a (001) film: the strain changes"], "method": "Plane-wave PAW DFT in our DFT code, with static nuclei, in a neutral periodic cell of 32 formula units, Zr31BaO63. Structures were searched with the learned potential PET-MAD, which also proposed the steps, and relaxed on r²SCAN+rVV10's forces at the k-point (¼, ¼, ¼). Values in r²SCAN, PBEsol and LDA are each relaxed again in that functional, on its own lattice, and HSE06's are single points on the r²SCAN+rVV10 structures. Energies, gaps and charges are taken on four k-points that include Γ, after a search for lower electronic states, which also tries spin in the main method, and in the others if the gap is narrow. A gap is between the last filled and the first empty level there, a defect's included. The smooth cutoff is centred at 570 eV, or 510 eV in HSE06. The film is a bulk cell with no surfaces, whose plane is held at this strain from the same composition's stress-free polar phase (positive is tensile). It can stretch and shear out of that plane. The polar phase's long axis is a, its polar and spacer layers alternate along b, and its polar axis is c. Space groups are those of the pure oxides. Each phase was tested for a plateau by relaxing its atoms further, towards 0.001 eV/Å, and then its cell if they moved, and any fall of over 0.5 meV per formula unit was kept. The cations are in one fixed quasi-random arrangement. Coordinations are Hoppe's effective ones, with their weighted bond lengths. PET-MAD tried each compensating vacancy or guest anion on each site in turn, separately in each stress-free phase. The search for the tetragonal phase leans against forms in which Hf and Zr lose their eighth bond, and of two searches for a sevenfold phase, one that keeps it whole is preferred to one that half collapses. Each rival phase is clamped to the same plane, in the lowest of the orientations that fit it best. The polar phase has the film's named orientation, and is listed again in its own lowest one, which is the fair match for its rivals. Lattices are in the first one's axes. The orientations that are tried follow the pure phase's shape and symmetry, so with dopants or vacancies an untried one can lie lower. The other methods keep the main one's orientations, which needn't be their lowest, as the functionals differ in how far they favour a denser one. A phase that wasn't found may last in an orientation that fits less well. Two cells' levels are lined up by the mean electrostatic potential at their O atoms. There is no vibrational, surface or interface energy.", "known_errors": ["The checks against measurements give mean differences, for r²SCAN+rVV10 unless another method is named. Our marks were set beforehand. A value's is in brackets, and changes between compositions or stresses have to be within 50% of their size, with 80% going the right way.", "The polar phase's lattice constants, against measured ones of HfO2 with Ce, Y or Zr and of ZrO2: 0.6% off on 16 values (mark 1%). This met our marks.", "The HSE06 gap, against a film of Hf0.5Zr0.5O2: 6% too high on 1 value (mark 10%). This met our marks.", "The tetragonal phase's energy over the monoclinic's at 0 K, against the heats of that change in hot HfO2 and ZrO2: 28% too high on 2 values (mark 30%); the change is 98% off. This missed our marks.", "Whether the dopants with which one lab found a high remanent polarisation (Y, La, Sr, Ba, Nd, Sm and Er) favour polar over monoclinic HfO2, at 6.25%, more than those with a low one (Al, Ga, In, Mg, Co and Ni): 42 of 42 pairs go the right way. This met our marks. The order within either group wasn't tested.", "Which way HfO2's phases move with more Y, Sr, Ba, Mg or Ce, against experiment: 5 of 6 go the right way. This met our marks. The wrong one is Mg's.", "Other dopants weren't checked, nor the effects of vacancies or strain.", "VASP's r²SCAN+rVV10 differs by 6% on 23 energies (of 36 meV per formula unit on average).", "In undoped crystals, on 33 energies (of 47 meV per formula unit on average), the differences from the RPA are 6% for r²SCAN+rVV10, 33% for r²SCAN, 13% for PBEsol, 35% for LDA and 50% for HSE06.", "A doped cell's stress-free phases are searched twice, the second time harder. So a lower form may remain.", "Another quasi-random arrangement of the dopants changed 84 energies between phases by 24% on average, and 28 meV per formula unit at most."], "doubts": ["Some of these results are doubtful; see the notes after them."], "energy_over_the_polar_phase_meV_per_formula_unit": {"monoclinic (P2₁/c)": {"r²SCAN+rVV10": -17.1, "r²SCAN": -29.4, "PBEsol": -32.6, "LDA": -21.0, "HSE06": -38.3, "methods_agree_on_the_sign": "yes"}, "antipolar orthorhombic (Pbca)": {"r²SCAN+rVV10": -13.1, "r²SCAN": -10.1, "PBEsol": -10.6, "LDA": -12.2, "HSE06": -7.9, "methods_agree_on_the_sign": "yes"}, "tetragonal (P4₂/nmc)": {"r²SCAN+rVV10": 33.4, "r²SCAN": 32.4, "PBEsol": 27.9, "LDA": 23.7, "HSE06": 33.6, "methods_agree_on_the_sign": "yes"}, "best-oriented polar": {"r²SCAN+rVV10": 0.0, "r²SCAN": 0.0, "PBEsol": 0.0, "LDA": 0.0, "HSE06": 0.0, "methods_agree_on_the_sign": "too close to tell"}}, "lowest_of_these": {"r²SCAN+rVV10": "monoclinic", "r²SCAN": "monoclinic", "PBEsol": "monoclinic", "LDA": "monoclinic", "HSE06": "monoclinic"}, "changes": {"from": "ZrO2 with Ba on 3.12% of the cation sites and compensating vacancies on 1.56% of the O sites, stress-free", "the monoclinic (P2₁/c) phase's energy over that of the polar phase in the film's named orientation, in meV per formula unit": {"r²SCAN+rVV10": 3.2, "r²SCAN": 5.5, "PBEsol": 4.4, "LDA": 3.3, "HSE06": 7.4, "methods_agree_on_the_sign": "yes"}, "the antipolar orthorhombic (Pbca) phase's energy over that of the polar phase in the film's named orientation, in meV per formula unit": {"r²SCAN+rVV10": 1.1, "r²SCAN": 1.1, "PBEsol": 0.9, "LDA": 0.8, "HSE06": 1.2, "methods_agree_on_the_sign": "too close to tell"}, "the tetragonal (P4₂/nmc) phase's energy over that of the polar phase in the film's named orientation, in meV per formula unit": {"r²SCAN+rVV10": 5.9, "r²SCAN": 2.9, "PBEsol": 2.6, "LDA": 11.3, "HSE06": 4.5, "methods_agree_on_the_sign": "yes"}, "the polar phase's gap, in eV": {"r²SCAN+rVV10": 0.01, "r²SCAN": 0.0, "PBEsol": 0.01, "LDA": 0.01, "HSE06": 0.0, "methods_agree_on_the_sign": "too close to tell"}, "the polar phase's last filled and first empty levels, in eV": {"HSE06": [0.0, 0.01]}}, "phases": {"polar orthorhombic (Pca2₁)": {"search": "PET-MAD relaxed 17 starts, of which 17 kept this phase, and r²SCAN+rVV10 refined 1.", "r²SCAN+rVV10": {"a_b_c_A": [5.291, 5.062, 5.11], "angles_deg": [90.1, 90.2, 90.0], "volume_per_cation_site_A3": 34.22, "by_element": {"Ba": {"coordination": 7.0, "bond_A": 2.6, "bader_charge_e": 1.53}, "Zr": {"coordination": 6.6, "bond_A": 2.144, "bader_charge_e": 2.68}, "O": {"coordination": 3.3, "bond_A": 2.143, "bader_charge_e": -1.34}}, "mean_anion_shifts_from_fluorite_A": {"tetragonal_along_a": 0.356, "polar_along_c": 0.29, "antipolar_along_c": 0.285}, "mean_stress_in_the_plane_GPa": 0.0, "rms_shift_from_the_pure_phase_A": 0.13}, "r²SCAN": {"a_b_c_A": [5.308, 5.074, 5.125], "angles_deg": [90.1, 90.1, 90.0]}, "PBEsol": {"a_b_c_A": [5.276, 5.052, 5.098], "angles_deg": [90.1, 90.2, 90.0]}, "LDA": {"a_b_c_A": [5.232, 5.017, 5.056], "angles_deg": [90.1, 90.2, 90.0]}, "gap_eV": {"r²SCAN+rVV10": 4.22, "r²SCAN": 4.22, "PBEsol": 3.7, "LDA": 3.7, "HSE06": 5.29}, "lowest_sites_found": [{"what": "anion vacancy", "bonded_sites": ["Ba", "Zr", "Zr"], "nearest_dopant_A": 2.0}]}, "monoclinic (P2₁/c)": {"search": "PET-MAD relaxed 18 starts, of which 18 kept this phase, and r²SCAN+rVV10 refined 2.", "r²SCAN+rVV10": {"a_b_c_A": [5.291, 5.062, 5.284], "angles_deg": [98.3, 90.1, 90.0], "volume_per_cation_site_A3": 35.02, "by_element": {"Ba": {"coordination": 5.8, "bond_A": 2.558, "bader_charge_e": 1.54}, "Zr": {"coordination": 6.6, "bond_A": 2.139, "bader_charge_e": 2.67}, "O": {"coordination": 3.3, "bond_A": 2.14, "bader_charge_e": -1.34}}, "mean_stress_in_the_plane_GPa": -0.7}, "r²SCAN": {"a_b_c_A": [5.308, 5.074, 5.318], "angles_deg": [98.5, 90.1, 90.0]}, "PBEsol": {"a_b_c_A": [5.276, 5.052, 5.293], "angles_deg": [98.7, 90.1, 90.0]}, "LDA": {"a_b_c_A": [5.232, 5.017, 5.242], "angles_deg": [98.6, 90.1, 90.0]}, "gap_eV": {"r²SCAN+rVV10": 4.21, "r²SCAN": 4.18, "PBEsol": 3.63, "LDA": 3.65, "HSE06": 5.29}, "last_filled_and_first_empty_levels'_shifts_from_the_polar_phase_eV": {"HSE06": [-0.03, -0.04]}, "lowest_sites_found": [{"what": "anion vacancy", "bonded_sites": ["Ba", "Zr", "Zr"], "nearest_dopant_A": 2.1}]}, "antipolar orthorhombic (Pbca)": {"search": "PET-MAD relaxed 18 starts, of which 18 kept this phase, and r²SCAN+rVV10 refined 2.", "r²SCAN+rVV10": {"a_b_c_A": [5.291, 5.062, 5.103], "angles_deg": [89.7, 89.9, 90.0], "volume_per_cation_site_A3": 34.18, "by_element": {"Ba": {"coordination": 7.2, "bond_A": 2.621, "bader_charge_e": 1.54}, "Zr": {"coordination": 6.7, "bond_A": 2.148, "bader_charge_e": 2.69}, "O": {"coordination": 3.3, "bond_A": 2.147, "bader_charge_e": -1.34}}, "mean_stress_in_the_plane_GPa": 1.5}, "r²SCAN": {"a_b_c_A": [5.308, 5.074, 5.119], "angles_deg": [89.7, 90.0, 90.0]}, "PBEsol": {"a_b_c_A": [5.276, 5.052, 5.092], "angles_deg": [89.7, 89.9, 90.0]}, "LDA": {"a_b_c_A": [5.232, 5.017, 5.049], "angles_deg": [89.7, 89.8, 90.0]}, "gap_eV": {"r²SCAN+rVV10": 4.23, "r²SCAN": 4.23, "PBEsol": 3.71, "LDA": 3.72, "HSE06": 5.33}, "last_filled_and_first_empty_levels'_shifts_from_the_polar_phase_eV": {"HSE06": [-0.08, -0.04]}, "lowest_sites_found": [{"what": "anion vacancy", "bonded_sites": ["Ba", "Zr", "Zr"], "nearest_dopant_A": 2.0}]}, "tetragonal (P4₂/nmc)": {"search": "PET-MAD relaxed 17 starts, of which 17 kept this phase, and r²SCAN+rVV10 refined 1.", "r²SCAN+rVV10": {"a_b_c_A": [5.291, 5.062, 5.109], "angles_deg": [89.1, 90.6, 90.0], "volume_per_cation_site_A3": 34.21, "by_element": {"Ba": {"coordination": 7.4, "bond_A": 2.59, "bader_charge_e": 1.53}, "Zr": {"coordination": 6.3, "bond_A": 2.141, "bader_charge_e": 2.69}, "O": {"coordination": 3.2, "bond_A": 2.144, "bader_charge_e": -1.35}}, "mean_stress_in_the_plane_GPa": 0.3, "rms_shift_from_the_pure_phase_A": 0.2, "share_of_Hf_and_Zr_with_eight_bonds_of_those_that_vacancies_allow": 0.88}, "r²SCAN": {"a_b_c_A": [5.308, 5.074, 5.132], "angles_deg": [89.2, 89.5, 90.0]}, "PBEsol": {"a_b_c_A": [5.276, 5.052, 5.112], "angles_deg": [89.4, 88.4, 90.0]}, "LDA": {"a_b_c_A": [5.232, 5.017, 5.051], "angles_deg": [89.2, 90.7, 90.0]}, "gap_eV": {"r²SCAN+rVV10": 4.48, "r²SCAN": 4.47, "PBEsol": 3.89, "LDA": 3.94, "HSE06": 5.6}, "last_filled_and_first_empty_levels'_shifts_from_the_polar_phase_eV": {"HSE06": [-0.05, 0.26]}, "lowest_sites_found": [{"what": "anion vacancy", "bonded_sites": ["Ba", "Zr", "Zr", "Zr"], "nearest_dopant_A": 2.1}]}, "best-oriented polar": {"search": "PET-MAD relaxed 18 starts, of which 18 kept this phase, and r²SCAN+rVV10 refined 2.", "r²SCAN+rVV10": {"a_b_c_A": [5.291, 5.062, 5.11], "angles_deg": [90.1, 90.2, 90.0], "volume_per_cation_site_A3": 34.22, "by_element": {"Ba": {"coordination": 7.0, "bond_A": 2.6, "bader_charge_e": 1.53}, "Zr": {"coordination": 6.6, "bond_A": 2.144, "bader_charge_e": 2.68}, "O": {"coordination": 3.3, "bond_A": 2.143, "bader_charge_e": -1.34}}, "mean_stress_in_the_plane_GPa": 0.0}, "r²SCAN": {"a_b_c_A": [5.308, 5.074, 5.125], "angles_deg": [90.1, 90.1, 90.0]}, "PBEsol": {"a_b_c_A": [5.276, 5.052, 5.098], "angles_deg": [90.1, 90.2, 90.0]}, "LDA": {"a_b_c_A": [5.232, 5.017, 5.056], "angles_deg": [90.1, 90.2, 90.0]}, "gap_eV": {"r²SCAN+rVV10": 4.21, "r²SCAN": 4.22, "PBEsol": 3.7, "LDA": 3.7, "HSE06": 5.29}, "last_filled_and_first_empty_levels'_shifts_from_the_polar_phase_eV": {"HSE06": [0.0, 0.0]}}, "non-polar orthorhombic (Pbcn)": {"not_found": "It wasn't found without stress, so it wasn't tried as a film."}}, "r²SCAN+rVV10_structure_of_the_polar_phase": {"cell_A": [[10.583, 0.0, 0.0], [0.0, 10.125, 0.0], [-0.027, -0.021, 10.22]], "fractional_positions": {"Ba": "0.9921 0.9685 0.9893", "Zr": "0.0192 0.0105 0.4985; 0.9875 0.2401 0.2449; 0.9869 0.2441 0.7508; 0.0163 0.5172 0.0020; 0.0183 0.5037 0.4974; 0.9849 0.7394 0.2606; 0.9908 0.7338 0.7298; 0.2337 0.0119 0.2519; 0.2376 0.0121 0.7497; 0.2602 0.2393 0.9984; 0.2663 0.2416 0.4994; 0.2353 0.5110 0.2488; 0.2366 0.5082 0.7523; 0.2727 0.7440 0.0007; 0.2714 0.7448 0.5022; 0.5158 0.0129 0.0005; 0.5183 0.0124 0.4991; 0.4830 0.2435 0.2491; 0.4853 0.2431 0.7499; 0.5109 0.5057 0.0012; 0.5169 0.5088 0.5023; 0.4839 0.7437 0.2532; 0.4878 0.7436 0.7505; 0.7361 0.0151 0.2471; 0.7361 0.0141 0.7454; 0.7640 0.2467 0.0011; 0.7697 0.2425 0.4987; 0.7349 0.5065 0.2546; 0.7372 0.5093 0.7539; 0.7463 0.7374 0.0131; 0.7640 0.7446 0.5037", "O": "0.1364 0.1474 0.1295; 0.1186 0.1479 0.3762; 0.1347 0.1446 0.6219; 0.1253 0.1589 0.8676; 0.0670 0.4154 0.1787; 0.1855 0.4098 0.4285; 0.0694 0.4128 0.6782; 0.1850 0.4190 0.9337; 0.1336 0.6538 0.1257; 0.1185 0.6430 0.3775; 0.1378 0.6442 0.6232; 0.1121 0.6547 0.8744; 0.0702 0.9092 0.2232; 0.1922 0.9171 0.4487; 0.0648 0.9136 0.6947; 0.2089 0.9076 0.9246; 0.3846 0.1072 0.1234; 0.3686 0.1079 0.3753; 0.3869 0.1087 0.6246; 0.3694 0.1075 0.8744; 0.3178 0.3435 0.1809; 0.4354 0.3418 0.4315; 0.3183 0.3433 0.6798; 0.4319 0.3414 0.9286; 0.3848 0.6066 0.1275; 0.3674 0.6079 0.3762; 0.3874 0.6074 0.6265; 0.3665 0.6088 0.8754; 0.3216 0.8439 0.1817; 0.4377 0.8430 0.4303; 0.3225 0.8415 0.6815; 0.4509 0.8378 0.9337; 0.6302 0.1473 0.1238; 0.6186 0.1452 0.3730; 0.6353 0.1485 0.6231; 0.6130 0.1427 0.8745; 0.5677 0.4085 0.1794; 0.6837 0.4095 0.4304; 0.5702 0.4130 0.6838; 0.6835 0.4157 0.9315; 0.6287 0.6409 0.1330; 0.6157 0.6459 0.3806; 0.6383 0.6453 0.6312; 0.6134 0.6425 0.8801; 0.5757 0.9056 0.1747; 0.6874 0.9118 0.4291; 0.5709 0.9113 0.6785; 0.7094 0.9143 0.9306; 0.8722 0.1190 0.1297; 0.8709 0.1044 0.3754; 0.8868 0.1080 0.6227; 0.8542 0.1310 0.8636; 0.8202 0.3489 0.1780; 0.9345 0.3412 0.4251; 0.8182 0.3466 0.6731; 0.9288 0.3607 0.9213; 0.8795 0.6101 0.1254; 0.8647 0.6079 0.3776; 0.8848 0.6012 0.6241; 0.8686 0.6471 0.8783; 0.8264 0.8476 0.1731; 0.9382 0.8332 0.4472; 0.8220 0.8433 0.6850"}}, "notes_on_the_results": {"doubts": ["Of the Hf and Zr that could have eight bonds in the tetragonal cell, fewer keep them in r²SCAN (44%) and PBEsol (41%) than in r²SCAN+rVV10 (88%). So that cell has distorted there, and part of the difference between the functionals is one of structure."]}, "run_times": ["one phase's search with PET-MAD, and its r²SCAN+rVV10 relaxations in our DFT code, 5 runs (95 atoms): 400 to 1,063 s each on 4 vCPUs (AMD EPYC).", "one phase's search with PET-MAD, and its r²SCAN+rVV10 relaxations in our DFT code, 5 runs (95 atoms): 561 to 2,059 s each on 8 vCPUs (AMD EPYC).", "tighter r²SCAN+rVV10 relaxations of the phases in our DFT code, 6 runs (95 atoms): 66 to 269 s each on 8 vCPUs (AMD EPYC, Intel Xeon).", "one phase's r²SCAN+rVV10 relaxations in our DFT code as a clamped film, with starts and steps from PET-MAD, 5 runs (95 atoms): 167 to 281 s each on 8 vCPUs (AMD EPYC, Intel Xeon).", "r²SCAN+rVV10 single points in our DFT code, with a search for lower electronic states and Bader charges (95 atoms): 1,730 s on 8 vCPUs (Intel Xeon).", "the phases, bands and saddle relaxed again in r²SCAN, in our DFT code, with steps from PET-MAD (95 atoms): 1,929 s on 8 vCPUs (Intel Xeon).", "tighter r²SCAN relaxations of the phases in our DFT code (95 atoms): 331 s on 8 vCPUs (Intel Xeon).", "r²SCAN single points in our DFT code, with a search for lower electronic states (95 atoms): 980 s on 8 vCPUs (Intel Xeon).", "the phases, bands and saddle relaxed again in PBEsol, in our DFT code, with steps from PET-MAD (95 atoms): 1,053 s on 8 vCPUs (Intel Xeon).", "tighter PBEsol relaxations of the phases in our DFT code (95 atoms): 566 s on 8 vCPUs (Intel Xeon).", "PBEsol single points in our DFT code, with a search for lower electronic states (95 atoms): 167 s on 8 vCPUs (Intel Xeon).", "the phases, bands and saddle relaxed again in LDA, in our DFT code, with steps from PET-MAD (95 atoms): 1,409 s on 8 vCPUs (Intel Xeon).", "tighter LDA relaxations of the phases in our DFT code (95 atoms): 170 s on 8 vCPUs (Intel Xeon).", "LDA single points in our DFT code, with a search for lower electronic states (95 atoms): 214 s on 8 vCPUs (Intel Xeon).", "HSE06 single points in our DFT code, with a search for lower electronic states (95 atoms): 2,238 s on 16 vCPUs (Intel Xeon)."]}